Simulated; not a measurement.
{"title": "The residual resistivity of TiSi2 (C54) with N between the sites, 11.9 for each 100 of all its sites", "composition, at.%": {"Ti": 29.8, "Si": 59.6, "N": 10.6}, "the perfect crystal": "TiSi2 (C54), Fddd (70)", "series": ["The residual resistivity of TiSi2 (C54) with N between the sites", "The residual resistivity of TiSi2 (C54) with defects, about 12 for each 100 of all the crystal's sites", "The residual resistivity of conductors with N between the sites, about 12 for each 100 of all the crystal's sites"], "method": "The Kubo–Greenwood formula, summed by our own script on the levels and velocities of plane-wave PAW DFT in VASP 6.6.1, in r²SCAN, PBEsol and LDA, all on structures that PBEsol relaxed at 520 eV on 2×2×2 k-points. Each method has one self-consistent run on each cell, on 8 other inequivalent k-points, at 400 eV, with a Gaussian smearing of 0.1 eV and the PBE PAW datasets N, Si and Ti_pv. The runs have no spin, and no moments were tried. A periodic cell conducts perfectly by itself, so each one's conductivity, as a mean over directions, was summed with an added scattering rate η of 0.1 to 0.5 eV (a Lorentzian's half width), and fitted to 1/(ρ + aη) + cη. The result is the cells' mean ρ, and the extrapolation is our own. The atoms are at rest, so it leaves out phonons, as well as grain boundaries, surfaces, spin–orbit coupling and localisation beyond the cell.", "structures found by": "Three supercells of different shapes each had 70 Ti and 140 Si sites. In each, 25 N atoms were put at random, but at least 2.45 Å apart, on images of one place. That place is the lowest that the learned potential PET-MAD found for a lone one, by relaxing it from 8 holes and points between neighbours. Each cell was shaken and relaxed on PET-MAD, and PBEsol then relaxed its atoms and its cell. The disorder is frozen in, and wasn't annealed. We didn't calculate whether the crystal would hold so much, or would hold it in this form, so a real film may instead have other defects, clusters or a second phase.", "our tests": "We compared about 680 of our results with about 3 defects for each 100 sites, in PBEsol, with the dilute limit by another method and program, which they needn't match exactly. In hosts with ample carriers, about 530 defects with no spin gave a median of 0.99 times that limit, with four fifths between 0.78 and 1.22 times, and all between 0.3 and 2.5. Another 70 weak scatterers, whose limit is under 5 µΩ·cm, gave 0.8 to 2.3 times, and 34 that were run with spin 0.2 to 1.9. In semimetals and other hosts with few carriers, 46 gave 0.1 to 3.3 times. That leaves out the cases that we call unresolved and ten whose guests lay in another place, and no larger amount was compared. The functionals share these errors, so their spread is no bound on them.", "lab check": "This method narrowly passed its lab check on crystals. r²SCAN (or PBEsol, for three with moments) was off by a factor of 1.32 on average, where our limit for passing is 1.35, against the measured residual resistivities of 21 crystals with 2 to 26% of vacancies or solutes. It gave 0.6 to 1.3 times the measured value, but 3.5 times for one nitride whose perfect crystal is unstable. It put in the right order all ten pairs that differ only in amount, and whose measured values differ by over 20%. None had interstitials or exchanged atoms, and none was of NiAl, TiN, Ru, Mo, Rh or Ir.", "doubts": ["Some of these results are doubtful; see the notes after them."], "results": {"r²SCAN": {"the residual resistivity, in µΩ·cm": 165, "the same from each cell alone, µΩ·cm": [178, 160, 156], "the same from η of 0.2 to 0.6 eV, µΩ·cm": 166, "the same for the perfect crystal, which should give zero, µΩ·cm": 1.1, "states at the Fermi level, per eV and atom": 0.39, "the perfect crystal's states there": 0.36}, "PBEsol": {"the residual resistivity, in µΩ·cm": 162, "the same from each cell alone, µΩ·cm": [175, 157, 155], "the same from η of 0.2 to 0.6 eV, µΩ·cm": 163, "the same for the perfect crystal, which should give zero, µΩ·cm": 1.4, "states at the Fermi level, per eV and atom": 0.42, "the perfect crystal's states there": 0.39}, "LDA": {"the residual resistivity, in µΩ·cm": 163, "the same from each cell alone, µΩ·cm": [176, 157, 156], "the same from η of 0.2 to 0.6 eV, µΩ·cm": 164, "the same for the perfect crystal, which should give zero, µΩ·cm": 1.4, "states at the Fermi level, per eV and atom": 0.43, "the perfect crystal's states there": 0.4}}, "the methods' range, as % of their mean": 2, "the resistivity over the number of defects for each 100 of all the sites, µΩ·cm": {"r²SCAN": 14, "PBEsol": 14, "LDA": 14}, "each element's rough share of the states at the Fermi level within the atoms' spheres, in r²SCAN, %": {"Ti": 78, "Si": 18, "N": 4}, "the relaxed cells, in PBEsol": {"density, g/cm³": 4.08, "the perfect crystal's density, g/cm³": 4.18, "swelling over the perfect crystal with as many sites, % by volume (unsure by 0.5 points or more)": 7.4, "a guest's mean number of host atoms within 1.25 times its distance from the second nearest": {"Si": 2.0, "Ti": 1.4}, "the largest principal strain of any cell against the perfect crystal, at equal volumes, % (unsure by up to 2 points)": 4.5, "rms move of the atoms from their sites, Å": 0.22, "shortest and typical distance from an atom of the first element to the nearest of the second, Å": {"N–N": [2.65, 2.85], "N–Ti": [1.93, 2.0], "N–Si": [1.71, 1.75], "Ti–Ti": [2.96, 3.17], "Ti–Si": [2.42, 2.52], "Si–Si": [2.34, 2.49]}}, "the first cell": {"vectors, Å": [[-4.784, -12.267, 4.601], [4.78, 4.031, 13.633], [-11.952, 8.145, 4.519]], "atoms, Å": [["N", -0.07, 0.02, 2.66], ["N", -7.13, -4.11, 6.49], ["N", -13.26, 2.06, 8.77], ["N", -10.86, 6.19, 4.85], ["N", -2.51, 4.01, 11.7], ["N", -12.1, 4.0, 6.25], ["N", -8.24, 1.94, 17.8], ["N", -10.48, 5.27, 8.52], ["N", 0.03, -0.03, 15.42], ["N", -1.35, -6.21, 13.23], ["N", -5.9, -6.03, 13.2], ["N", -10.67, 1.78, 9.55], ["N", -7.05, -4.17, 15.51], ["N", -8.18, 6.42, 9.54], ["N", -5.89, -2.24, 17.71], ["N", -9.43, 8.08, 11.69], ["N", -3.48, 2.0, 14.04], ["N", -8.19, 2.01, 8.66], ["N", -3.68, -1.99, 9.59], ["N", -2.43, -4.25, 6.47], ["N", -9.47, 4.05, 16.46], ["N", -2.47, 3.97, 15.58], ["N", -3.61, -6.15, 17.95], ["N", -8.64, 5.7, 18.51], ["N", -10.79, 2.08, 18.61], ["Si", -15.43, -3.19, 11.13], ["Si", -3.6, -8.9, 7.0], ["Si", -14.36, -2.81, 13.55], ["Si", -2.45, -5.46, 9.25], ["Si", -3.77, -3.25, 7.02], ["Si", -3.61, -0.78, 6.75], ["Si", -2.27, -2.94, 9.11], ["Si", -2.4, 2.69, 8.87], ["Si", -1.26, 0.61, 6.88], ["Si", -1.22, 3.28, 6.72], ["Si", -0.05, 1.24, 9.01], ["Si", -4.55, -5.23, 13.94], ["Si", -3.59, -7.48, 11.32], ["Si", -3.53, -4.85, 11.42], ["Si", -2.62, -7.12, 13.94], ["Si", -2.35, -1.33, 13.72], ["Si", -1.17, -3.36, 11.39], ["Si", -1.17, -0.78, 11.27], ["Si", 0.05, -2.78, 13.73], ["Si", 0.03, 2.71, 13.47], ["Si", 1.16, 0.74, 11.22], ["Si", 1.13, 3.33, 11.25], ["Si", 2.33, 1.41, 13.44], ["Si", -2.24, -5.27, 18.63], ["Si", -1.21, -7.37, 15.98], ["Si", -1.21, -4.83, 16.09], ["Si", -4.85, -10.85, 4.59], ["Si", -4.77, -5.47, 4.64], ["Si", 1.15, -3.45, 16.06], ["Si", 1.28, -1.02, 16.11], ["Si", -2.54, -7.11, 4.94], ["Si", -2.46, -1.33, 4.56], ["Si", -1.37, -3.09, 2.47], ["Si", -1.46, -0.81, 1.93], ["Si", -12.16, 5.47, 9.13], ["Si", -4.75, -9.53, 9.22], ["Si", -6.04, 0.72, 6.81], ["Si", -6.02, 3.32, 6.69], ["Si", -4.84, 1.31, 9.04], ["Si", -9.58, -5.45, 13.6], ["Si", -3.61, 4.76, 6.73], ["Si", -8.4, -4.85, 11.38], ["Si", -2.54, 5.26, 9.02], ["Si", -7.17, -1.34, 13.58], ["Si", -5.97, -3.32, 11.41], ["Si", -5.98, -0.76, 11.42], ["Si", -4.74, -2.79, 13.62], ["Si", -4.89, 2.89, 13.48], ["Si", -3.6, 0.69, 11.26], ["Si", -3.78, 3.12, 10.91], ["Si", -2.22, 1.06, 13.26], ["Si", -2.37, 6.73, 13.74], ["Si", -1.06, 4.82, 11.1], ["Si", -5.87, -5.15, 16.33], ["Si", -0.09, 5.11, 14.0], ["Si", -4.73, -1.2, 18.51], ["Si", -3.47, -3.35, 15.97], ["Si", -3.58, -0.78, 15.89], ["Si", -2.37, -2.83, 18.23], ["Si", -7.2, -1.35, 4.7], ["Si", -1.38, 0.73, 16.12], ["Si", -1.08, 3.14, 16.24], ["Si", -4.79, -2.8, 4.63], ["Si", -4.79, 2.74, 4.58], ["Si", -3.62, 0.66, 2.45], ["Si", -8.36, -8.93, 7.05], ["Si", -2.43, 1.27, 4.63], ["Si", -7.23, -5.42, 9.24], ["Si", -5.96, -7.46, 6.92], ["Si", -5.84, -5.02, 7.26], ["Si", -4.75, -6.93, 9.14], ["Si", -5.0, -1.16, 8.83], ["Si", -8.41, 4.83, 6.59], ["Si", -13.21, -4.83, 11.29], ["Si", -7.23, 5.2, 8.71], ["Si", -11.94, -1.35, 13.63], ["Si", -10.76, -3.39, 11.41], ["Si", -10.74, -0.81, 11.46], ["Si", -9.53, -2.85, 13.65], ["Si", -9.51, 2.69, 13.61], ["Si", -8.31, 0.65, 11.49], ["Si", -8.35, 3.29, 11.49], ["Si", -7.14, 1.3, 13.63], ["Si", -7.07, 6.84, 13.6], ["Si", -5.9, 4.84, 11.34], ["Si", -5.87, 7.4, 11.31], ["Si", -4.75, 5.36, 13.59], ["Si", -9.49, -1.42, 18.09], ["Si", -8.46, -3.26, 16.06], ["Si", -8.33, -0.8, 15.82], ["Si", -7.24, -3.03, 18.48], ["Si", -7.01, 2.84, 18.64], ["Si", -5.96, 0.73, 15.91], ["Si", -5.96, 3.27, 15.85], ["Si", -4.82, 1.25, 18.24], ["Si", -9.62, 2.8, 4.48], ["Si", -3.77, 4.94, 16.21], ["Si", -3.58, 7.4, 15.86], ["Si", -7.18, 1.29, 4.61], ["Si", -12.01, -5.48, 9.12], ["Si", -10.73, -7.48, 6.96], ["Si", -10.77, -4.82, 6.96], ["Si", -9.58, -6.89, 9.12], ["Si", -9.59, -1.42, 9.31], ["Si", -8.49, -3.24, 7.21], ["Si", -8.38, -0.79, 6.82], ["Si", -7.19, -2.76, 9.27], ["Si", -7.02, 2.97, 9.47], ["Si", -13.17, 0.6, 11.54], ["Si", -1.08, -5.06, 7.25], ["Si", -11.9, 1.22, 13.71], ["Si", -0.01, -1.37, 9.08], ["Si", -10.76, 4.68, 11.51], ["Si", -10.91, 7.18, 11.25], ["Si", -9.6, 5.38, 13.6], ["Si", 2.36, 2.76, 8.94], ["Si", -8.21, 9.13, 11.01], ["Si", -13.15, -0.74, 15.93], ["Si", -7.11, 9.51, 13.5], ["Si", -0.02, -5.09, 13.34], ["Si", -10.67, 0.64, 15.85], ["Si", -10.8, 3.17, 15.67], ["Si", -9.49, 0.94, 18.47], ["Si", -9.54, 7.08, 17.87], ["Si", -8.22, 4.93, 15.58], ["Si", -8.31, 7.47, 15.79], ["Si", -7.07, 5.2, 17.9], ["Si", -7.4, 11.12, 17.7], ["Si", -5.95, 8.89, 15.65], ["Si", -10.76, -0.77, 20.29], ["Si", -9.47, 5.27, 4.21], ["Si", -14.34, -1.39, 9.19], ["Si", -8.32, 0.62, 20.61], ["Si", -13.08, -0.78, 7.09], ["Si", -11.98, -2.82, 9.22], ["Si", -11.97, 2.98, 9.51], ["Si", -10.8, 0.72, 6.72], ["Si", -10.61, 3.24, 6.78], ["Si", -9.5, 0.85, 8.69], ["Si", -9.74, 6.89, 8.94], ["Ti", -1.14, -6.13, 11.27], ["Ti", -2.37, -8.2, 9.19], ["Ti", -1.23, 2.07, 11.15], ["Ti", -2.49, -0.16, 9.07], ["Ti", -3.59, -6.18, 15.99], ["Ti", -0.06, 4.14, 8.89], ["Ti", -1.15, -2.02, 15.97], ["Ti", -2.33, -4.17, 13.67], ["Ti", 1.09, 1.88, 15.86], ["Ti", 0.04, -0.05, 13.43], ["Ti", -5.92, -10.32, 7.04], ["Ti", 2.28, 4.19, 13.51], ["Ti", -3.57, -6.09, 6.98], ["Ti", -4.77, -8.19, 4.68], ["Ti", -1.3, -2.24, 6.85], ["Ti", -2.41, -4.1, 4.53], ["Ti", 1.23, 1.87, 6.79], ["Ti", -0.06, 0.0, 4.67], ["Ti", -3.47, 6.08, 11.31], ["Ti", -4.88, 4.08, 8.89], ["Ti", -5.99, -2.17, 15.71], ["Ti", -7.13, -4.17, 13.49], ["Ti", -3.56, 2.08, 16.07], ["Ti", -4.71, 0.05, 13.66], ["Ti", -1.28, 5.95, 16.04], ["Ti", -2.33, 3.93, 13.63], ["Ti", -8.28, -6.06, 6.97], ["Ti", -4.68, -4.21, 18.39], ["Ti", -6.09, -2.19, 6.83], ["Ti", -7.25, -4.14, 4.54], ["Ti", -3.63, 1.99, 6.78], ["Ti", -4.8, -0.01, 4.67], ["Ti", -6.0, -6.18, 11.27], ["Ti", -7.16, -8.2, 9.17], ["Ti", -3.54, -2.07, 11.53], ["Ti", -4.72, -4.0, 9.31], ["Ti", -10.74, -2.1, 15.88], ["Ti", -11.92, -4.14, 13.56], ["Ti", -8.37, 2.08, 15.79], ["Ti", -9.55, -0.06, 13.64], ["Ti", -5.98, 6.11, 15.82], ["Ti", -7.13, 4.07, 13.55], ["Ti", -8.36, -2.08, 20.44], ["Ti", -4.72, 8.11, 13.58], ["Ti", -10.72, -2.09, 7.04], ["Ti", -7.14, -0.1, 18.24], ["Ti", -8.42, 2.02, 6.64], ["Ti", -4.84, 3.99, 18.24], ["Ti", -5.97, 6.11, 6.69], ["Ti", -7.19, 4.05, 4.47], ["Ti", -8.37, -2.1, 11.44], ["Ti", -9.61, -4.14, 9.24], ["Ti", -5.93, 1.99, 11.41], ["Ti", -7.2, 0.03, 9.16], ["Ti", 1.22, -2.12, 11.3], ["Ti", -11.93, 4.03, 13.7], ["Ti", -8.41, 10.19, 15.64], ["Ti", -9.58, 8.1, 13.65], ["Ti", -10.74, 1.95, 20.63], ["Ti", -11.96, 0.17, 18.13], ["Ti", -13.07, 2.11, 6.79], ["Ti", -9.43, 3.79, 18.49], ["Ti", -10.97, 6.31, 6.83], ["Ti", -7.11, 8.37, 17.89], ["Ti", -13.15, -2.09, 11.42], ["Ti", -14.44, -4.22, 9.04], ["Ti", -10.75, 1.97, 11.56], ["Ti", -11.97, 0.07, 9.25], ["Ti", -8.35, 6.17, 11.52], ["Ti", -9.56, 3.6, 9.18]]}, "notes_on_the_results": {"doubts": ["A cell changed its shape by 4%, which a film's surroundings might not allow."]}, "run_times": ["relaxations with the learned potential PET-MAD, and not DFT, 5 runs (55 to 235 atoms): 32 to 79 s each on 4 vCPUs (AMD EPYC, Intel Xeon).", "PBEsol relaxation, in VASP, 6 runs (210 to 235 atoms): 678 to 9,093 s each on 32 vCPUs (AMD EPYC, Intel Xeon).", "r²SCAN single point with optical matrix elements, in VASP, 6 runs (210 to 235 atoms): 1,376 to 4,974 s each on 32 vCPUs (AMD EPYC, Intel Xeon).", "PBEsol single point with optical matrix elements, in VASP, 6 runs (210 to 235 atoms): 994 to 3,103 s each on 32 vCPUs (AMD EPYC, Intel Xeon).", "LDA single point with optical matrix elements, in VASP, 6 runs (210 to 235 atoms): 929 to 3,441 s each on 32 vCPUs (AMD EPYC, Intel Xeon)."]}